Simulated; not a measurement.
{"formula": "LiMn(HPO4)2", "space_group": "P2_12_12", "property": "effective masses", "method": {"name": "r²SCAN+U without spin–orbit coupling or phonons, as the bare bands' conductivity masses, averaged over each edge's carriers at 300 K", "program": "The DFT code and BoltzTraP2 26.3.1", "known_error": "We have no test on magnets, whose masses depend strongly on the functional and the U."}, "notes": ["A carrier's mass is the harmonic mean over directions.", "The distance to the next band is the least at one k-point, among the states within 0.1 eV of the edge.", "A density-of-states mass is that of one band with both spins which would hold as many carriers.", "The moments are held in their order, which a real crystal may have lost at 300 K. Another order, even of nearly the same energy, can halve or double a heavy mass.", "These masses can depend strongly on the U, and with the same U two codes differed by a quarter in one of our tests. Real carriers in such a crystal may hop as small polarons, which are left out.", "Coordinates of k are in the reciprocal axes of the conventional cell.", "The remaining notes are on the crystal's structure and ground state.", "In our tests on oxides, the gap in r²SCAN with a U missed measured ones by 0.5 eV on average, and was about as often too wide as too narrow.", "r²SCAN+U can choose the wrong magnetic order, or give one to a crystal that really has none."], "caution": "Some of these results are doubtful; see the notes after them.", "values": {"electron_mass_mₑ": 2.2, "electron_masses_by_direction_mₑ": {"along c": 1.2, "along b": 3.7, "along a": 4.6}, "electron_density_of_states_mass_mₑ": 4.1, "effective_density_of_conduction_states_at_300_K_per_cm3": 2.1e+20, "conduction_bottom_at": "zone-boundary point k = (0, 0, 0.5)", "distance_to_the_next_conduction_band_of_its_spin_eV": 0.0, "distance_to_the_conduction_bottom_of_the_other_spin_eV": 2.22, "hole_mass_mₑ": 2.1, "hole_masses_by_direction_mₑ": {"along b": 1.7, "along a": 1.8, "along c": 3.8}, "hole_density_of_states_mass_mₑ": 1.5, "effective_density_of_valence_states_at_300_K_per_cm3": 4.6e+19, "valence_top_at": "Γ", "distance_to_the_next_valence_band_of_its_spin_eV": 0.63, "distance_to_the_valence_top_of_the_other_spin_eV": 0.72}, "structure": {"cell": {"a": 6.891, "b": 7.784, "c": 5.245}, "sites": [["Li", "2a", 0, 0, 0.0654], ["Mn", "2b", 0, 0.5, 0.7651], ["H", "4c", 0.0005, 0.2028, 0.4474], ["P", "4c", 0.2175, 0.6444, 0.2674], ["O", "4c", 0.0544, 0.7867, 0.2691], ["O", "4c", 0.0784, 0.2202, 0.7307], ["O", "4c", 0.1921, 0.5359, 0.5073], ["O", "4c", 0.1986, 0.5404, 0.0198]], "relaxed_in": "r²SCAN+U (U = 1.7 eV on Mn)", "starting_structure": "a calculated one from the Materials Project"}, "ground_state": {"method": "r²SCAN+U", "program": "dft", "energy_above_hull_meV_per_atom": 9, "magnetic_order": "ferromagnetic"}, "notes_on_the_results": {"notes": ["Two bands of one spin meet at the conduction bottom, to within 5 meV.", "The gap of these bands, 1.35 eV, is well under HSE06's, 2.92, but HSE06 can overstate the gaps of such compounds, so either may be the nearer.", "The remaining notes are on the crystal's structure and ground state.", "The gap depends on the magnetic order: on the k-points of the final runs in r²SCAN+U, an order with opposed spins at +6.9 meV per Mn has a gap about 0.5 eV wider than the given order's."]}, "run_times": {"this_property": ["r²SCAN+U single point with band energies, 6 runs (28 atoms, 192 k-points, spin-polarised): from 49 s (bands at 320 k-points) to 2.7 min (bands at 265 k-points) on 16 vCPUs, summing to 10 min.", "BoltzTraP2, band interpolation and Boltzmann transport (28 atoms, 4 bands, 521 irreducible k-points): 4 s on 4 vCPUs (AMD EPYC).", "Together these used 2.7 vCPU-hours."]}}